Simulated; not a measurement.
{"formula": "WRhIr", "space_group": "P2_1/m", "property": "electric field gradients and quadrupole couplings", "method": {"name": "r²SCAN", "program": "dft", "known_error": "These runs use's own PAW data, which differ from the ground state's."}, "notes": ["The gradients are for atoms at rest. Vzz is the tensor's principal value of largest size. A coupling is the size of eQVzz/h, for the isotope's tabulated quadrupole moment Q (Stone, IAEA, INDC(NDS)-0833, 2021).", "Spin–orbit coupling is left out, which can move the gradients at and beside W and Ir. In our tests it moved some heavy elements' by next to nothing, and Bi's in Bi₂Se₃ by over half.", "We haven't compared a gradient at W with measurement, so the known error doesn't cover it."], "caution": "Some of these results are doubtful; see the notes after them.", "structure": {"cell": {"a": 4.772, "b": 4.353, "c": 4.794, "beta": 119.45}, "sites": [["W", "2e", 0.1718, 0.25, 0.1773], ["Rh", "2e", 0.4916, 0.25, 0.8353], ["Ir", "2e", 0.8308, 0.25, 0.4955]], "relaxed_in": "r²SCAN", "starting_structure": "a calculated one from the Alexandria database"}, "values": {"sites": {"W": {"Vzz_1e21_V_per_m2": -6.89, "asymmetry": 0.22}, "Rh": {"Vzz_1e21_V_per_m2": -2.07, "asymmetry": 0.01}, "Ir": {"Vzz_1e21_V_per_m2": 6.14, "asymmetry": 0.8, "Vzz_axis": "at 54° to its shortest bond (to Rh)", "isotope": "191Ir", "quadrupole_coupling_size_MHz": 121, "highest_NQR_line_MHz": 66.7}}}, "ground_state": {"method": "r²SCAN", "program": "dft", "energy_above_hull_meV_per_atom": 41, "magnetic_order": "none"}, "notes_on_the_results": {"notes": ["By Löwdin's projections in the DFT code, Ir's d orbitals hold 7.86 electrons, and dxy + dx²−y² − (dxz + dyz)/2 − dz² is +0.02, with z along the axis of Vzz. These counts move charge from anions to cations, so they compare only between sites with like neighbours, and to about 0.03 electron. A positive imbalance makes Vzz more positive, but uneven p orbitals, which aren't counted, often outweigh it.", "The gradient at Ir is less sure than the known error says.", "At W and Rh, a coarser mesh of k-points may change the gradient by up to a quarter, or by 0.04 × 10²¹ V/m² where it is small."]}, "run_times": {"this_property": ["r²SCAN single point with electric field gradients (6 atoms, 4,896 k-points): 38 s on 16 vCPUs (Intel Xeon).", "r²SCAN single point with electric field gradients on a coarser k-mesh as a check (6 atoms, 2,184 k-points): 35 s on 4 vCPUs (Intel Xeon).", "r²SCAN single point (6 atoms, 960 k-points): 22 s on 4 vCPUs (AMD EPYC).", "Together these used 14 vCPU-minutes."]}}